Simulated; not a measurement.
{"formula": "C9H10ClNO3S", "space_group": "P-1", "property": "Bader charges", "method": {"name": "r²SCAN+rVV10, with Bader's analysis of the density", "program": "our DFT code", "known_error": "In our tests on over 100 crystals, our DFT code's and VASP's mean charges of an element differed by 0.01 e in the median, and by about 0.3 e at most, in perchlorates, where our DFT code's match a calculation with all the electrons."}, "notes": ["Sites are numbered by element in the order of the structure's list, and are given only where an element's atoms differ by 0.05 e or more.", "A Bader charge is not an oxidation state: in a salt it's usually smaller, and in an alloy it also counts how the atoms share the space.", "Our own script averages the atoms' charges, and gives any maximum of the density on a bond between two like atoms of a non-metal or metalloid to those atoms.", "The remaining notes are on the crystal's structure and ground state.", "In a crystal of molecules, the gap in r²SCAN+rVV10 was typically 35 to 45% narrower than by G₀W₀ in our tests."], "values": {"mean_charges_e": {"C": 0.15, "H": 0.12, "O": -1.33, "N": -1.44, "S": 3.11, "Cl": -0.29}, "charges_of_unlike_sites_e": {"C1": -0.01, "C2": -0.21, "C3": 0.0, "C4": 0.01, "C5": -0.03, "C6": 1.57, "C7": -0.03, "C8": -0.01, "C9": 0.07, "H1": 0.06, "H2": 0.51, "H3": 0.03, "H4": 0.14, "H5": 0.1, "H6": 0.09, "H7": 0.05, "H8": 0.04, "H9": 0.05, "H10": 0.14, "O1": -1.4, "O2": -1.22, "O3": -1.37}, "mean_basin_volumes_Å3": {"C": 9.9, "H": 5.8, "O": 17.3, "N": 13.1, "S": 5.8, "Cl": 28.7}}, "structure": {"cell": {"a": 7.267, "b": 7.343, "c": 10.415, "alpha": 92.82, "beta": 109.84, "gamma": 103.5}, "sites": [["C", "2i", -0.0069, 0.229, 0.4577], ["C", "2i", 0.0125, 0.3607, 0.6791], ["C", "2i", 0.1084, 0.3245, 0.5888], ["C", "2i", 0.1993, 0.6967, 0.3581], ["C", "2i", 0.2171, 0.8276, 0.5829], ["C", "2i", 0.2741, 0.1831, 0.9431], ["C", "2i", 0.3102, 0.7897, 0.4921], ["C", "2i", 0.3115, 0.6646, 0.2658], ["C", "2i", 0.2988, 0.0547, 0.0529], ["H", "2i", 0.0663, 0.1989, 0.3873], ["H", "2i", 0.1295, 0.3448, 0.0272], ["H", "2i", 0.2342, 0.6824, 0.1594], ["H", "2i", 0.2182, 0.9105, 0.0025], ["H", "2i", 0.272, 0.3723, 0.6231], ["H", "2i", 0.3076, 0.9028, 0.6853], ["H", "2i", 0.3314, 0.5214, 0.2639], ["H", "2i", 0.4615, 0.764, 0.3027], ["H", "2i", 0.4743, 0.8344, 0.525], ["H", "2i", 0.4596, 0.0635, 0.1005], ["O", "2i", 0.0746, 0.6104, 0.8904], ["O", "2i", 0.3345, 0.1536, 0.8505], ["O", "2i", 0.3705, 0.5639, 0.8398], ["N", "2i", 0.1838, 0.3249, 0.9508], ["S", "2i", 0.1719, 0.4863, 0.842], ["Cl", "2i", 0.2092, 0.1037, 0.1873]], "relaxed_in": "r²SCAN+rVV10", "starting_structure": "a measured one from the Crystallography Open Database"}, "ground_state": {"method": "r²SCAN+rVV10", "program": "our DFT code", "energy_above_hull_meV_per_atom": 267, "magnetic_order": "none"}, "notes_on_the_results": {"notes": ["The basins leave out 2% of the cell, where the density is under 0.001 electrons per bohr³.", "The remaining notes are on the crystal's structure and ground state.", "Its volume ends 6% smaller than in the measured structure from which it began. The calculation leaves out thermal and zero-point expansion."]}, "run_times": {"this_property": ["Our DFT code, r²SCAN+rVV10 single point with Bader charges (50 atoms, 90 k-points): 29 s on 16 vCPUs (AMD EPYC)."]}}